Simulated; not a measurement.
{"formula": "Cu2ZnGeTe2S2", "space_group": "C2", "property": "Pockels effect", "method": {"name": "r²SCAN perturbation theory for χ⁽²⁾, the Raman tensors, the Born charges and the vibrations at Γ, in a clamped cell at 0 K and at low optical frequency", "program": "The DFT code, with our own scripts for combining those by Veithen, Gonze and Ghosez's formula", "known_error": "The error of these figures isn't known, since our tests against measurement counted no such run."}, "notes": ["Copper's filled 3d levels lie too high in r²SCAN, which often makes the gap far too narrow, so the electrons' response may be several times too large.", "The values leave out spin–orbit coupling.", "The remaining notes are on the crystal's structure and ground state.", "r²SCAN puts Cu's and Ag's filled d levels too high, so such a compound's gap is typically 0.6 to 1.1 eV too narrow, and can close."], "caution": "Some of these results are doubtful; see the notes after them.", "values": {"largest_r_pm_per_V": null, "largest_n3r_pm_per_V": null, "largest_n3r_over_the_permittivity_along_the_field_pm_per_V": null}, "structure": {"cell": {"a": 12.555, "b": 5.648, "c": 5.645, "beta": 115.85}, "sites": [["Cu", "4c", 0.2497, 0, 0.3055], ["Zn", "2a", 0, 0.5293, 0], ["Ge", "2b", 0, 0.964, 0.5], ["Te", "4c", 0.1364, 0.2413, 0.8805], ["S", "4c", 0.1242, 0.7493, 0.378]], "relaxed_in": "r²SCAN", "starting_structure": "a calculated one from the Open Quantum Materials Database"}, "ground_state": {"method": "r²SCAN", "program": "dft", "energy_above_hull_meV_per_atom": 58, "magnetic_order": "none"}, "notes_on_the_results": {"notes": ["This run failed a check, so its figures are only in these notes, as calculated, and aren't given as values. In r²SCAN the least direct gap is only 0.38 eV, under our limit of 0.7 eV, below which a response of third order depends strongly on the gap, and may not be converged.", "The electrons' response keeps r²SCAN's own gap, which is about 0.4 eV on its k-mesh, though a mesh can miss the band edges. The cell is clamped, as above its acoustic resonances, so the part that a piezoelectric strain adds is left out.", "r in pm/V, with its electrons' and its ions' parts in brackets, and x along a, y along b and z normal to both: r₃₂ = −12.0 (−10.9, −1.12), r₄₃ = −11.1 (−10.7, −0.36), r₂₂ = −8.68 (−6.85, −1.83), r₄₁ = −8.50 (−7.83, −0.67), r₅₂ = −6.93 (−6.45, −0.48), r₆₃ = −6.19 (−6.00, −0.18), and the other independent entries are smaller.", "The largest coefficient for any polarisation of the light and direction of the field is 18.9 pm/V, for light polarised at θ = 44° from z and φ = 67° from x, and a field at θ = 49° from z and φ = 59° from x. The clamped permittivity along that field is 14.2.", "Of that coefficient, taken as positive, the electrons give +17.2 pm/V and the ions +1.73. The ions' largest part comes from the vibration at 306 cm⁻¹ (+1.09 pm/V, with its kinetic energy 81% on S and 18% on Ge).", "The electrons' refractive index n at low frequency is 3.284 for light polarised at θ = 15° from z and φ = 180° from x; 3.387 along b; 3.620 at θ = 75° from z and φ = 0° from x (x lies along a, and z is normal to a and b). A field E changes the refractive index n by −n³rE/2.", "The product n³r reaches 743 pm/V, for about the same light and field as r.", "The ratio of n³r to the clamped permittivity along the field reaches 52.8 pm/V, for about the same light and field as r."]}, "run_times": {"this_property": ["r²SCAN DFPT Raman tensors and χ⁽²⁾ with their ground state (8 atoms, 4×4×4 k-mesh, 8×8×8 k-mesh for the density and further k-points of its own for the field's response): 34 min on 16 vCPUs (AMD EPYC).", "r²SCAN DFPT Γ-point phonons, permittivity and Born charges with their ground state (8 atoms, 216 k-points, further k-points of its own for the field's response): 2.4 min on 16 vCPUs (AMD EPYC).", "Together these used 9.6 vCPU-hours."]}}